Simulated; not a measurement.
{"formula": "Sn2IF3", "space_group": "C222_1", "property": "band gap under pressure", "method": {"name": "r²SCAN, from cells of slightly less and more volume with the shape and atoms relaxed, at 0 K", "program": "dft", "known_error": "In our tests of r²SCAN on nine mostly stiff crystals without moments, the gap's dE/d ln V was on average 1.0 eV from the measured one and its dE/dP 7 meV per GPa, though a soft crystal's error per GPa can be many times that."}, "notes": ["The slopes leave out spin–orbit coupling, which can change them.", "The remaining notes are on the crystal's structure and ground state.", "The gap of a halide in r²SCAN is typically 25 to 35% too narrow, by our tests.", "With spin–orbit coupling a gap in r²SCAN is usually too narrow, so it needn't be nearer the real one than the gap without."], "values": {"gap_slope_with_pressure_meV_per_GPa": -178, "gap_slope_with_log_volume_eV": 2.28, "least_direct_gap_slope_with_log_volume_eV": 2.0, "hydrostatic_bulk_modulus_GPa": 12.8}, "structure": {"cell": {"a": 4.418, "b": 14.121, "c": 9.008}, "sites": [["Sn", "8c", 0.0528, 0.141, 0.0382], ["I", "4b", 0, 0.4989, 0.25], ["F", "4b", 0, 0.2068, 0.25], ["F", "8c", -0.0079, 0.2884, 0.9591]], "relaxed_in": "r²SCAN", "starting_structure": "a calculated one from the Materials Project"}, "ground_state": {"method": "r²SCAN", "program": "dft", "energy_above_hull_meV_per_atom": 0, "band_gap_eV": 2.85, "band_gap_with_spin_orbit_eV": 2.74, "magnetic_order": "none"}, "notes_on_the_results": {"notes": ["With 2% less and more volume (steps of 0.02 in ln V), and the shape and atoms relaxed, the pressure changes by +0.28 and −0.23 GPa, which is a bulk modulus of 12.8 GPa. Each 1% of volume changes a by 0.42%, b by 0.49% and c by 0.09%.", "The r²SCAN gap changes by −46 meV when squeezed and by +45 meV when stretched, so dE/d ln V is 2.28 eV and dE/dP is −177.8 meV per GPa.", "The least direct gap changes by −39 meV when squeezed and by +41 meV when stretched, so its dE/d ln V is 2.00 eV and its dE/dP is −155.9 meV per GPa."]}, "run_times": {"this_property": ["r²SCAN relaxation in a fixed cell, 8 runs (12 atoms, 144 k-points): from 8 s (2 steps) to 29 s (4 steps) on 16 vCPUs, summing to 2.3 min.", "r²SCAN single point with band energies, 3 runs (12 atoms, bands at 31 k-points): from 20 s (48 k-points) to 21 s (45 k-points) on 4 vCPUs (AMD EPYC), summing to 61 s.", "Together these used 41 vCPU-minutes."]}}